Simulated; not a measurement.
{"formula": "VCrMnGa", "space_group": "F-43m", "property": "magnetic moments under pressure", "method": {"name": "r²SCAN, from cells of slightly less and more volume with the shape and atoms relaxed, at 0 K", "program": "dft", "known_error": "In our tests of r²SCAN on three strongly magnetic metals, the net moment's fall with pressure was within 12% of the measured one in two of them, but three times too small in YFe₂, and in 29 crystals whose d ln m/d ln V was 1 or more, another meta-GGA found no magnetic order in half, and typically differed by a factor of two in the rest."}, "notes": ["r²SCAN can give V, Cr or Mn moments that are too large, or that the real metal lacks, and may then make it far too soft. In one test, on ten metals in which a third or more of the atoms were of those elements and had at least 1 μB, three bulk moduli were 24 to 43% below the measured ones, and the rest within 18%.", "The remaining notes are on the crystal's structure and ground state.", "r²SCAN puts the magnetic metals Cr, Fe and Co too low in energy beside many of their compounds, so one that has been made can seem unstable, most of all where that element is among its competing phases.", "r²SCAN can give a metal moments that are too large, or that the real one lacks, and can choose the wrong order."], "structure": {"cell": {"a": 5.926}, "sites": [["V", "4a", 0, 0, 0], ["Cr", "4c", 0.25, 0.25, 0.25], ["Mn", "4d", 0.75, 0.75, 0.75], ["Ga", "4b", 0.5, 0.5, 0.5]], "relaxed_in": "r²SCAN", "starting_structure": "a calculated one from the Open Quantum Materials Database"}, "values": {"log_moment_slope_with_log_volume": 1.86, "hydrostatic_bulk_modulus_GPa": 129}, "ground_state": {"method": "r²SCAN", "program": "dft", "energy_above_hull_meV_per_atom": 10, "magnetic_order": "ferrimagnetic"}, "notes_on_the_results": {"notes": ["With 2% less and more volume (steps of 0.02 in ln V), and the shape and atoms relaxed, in the same magnetic order, the pressure changes by +2.79 and −2.39 GPa, which is a bulk modulus of 129 GPa.", "The integral of the spin density's size, which is 1.74 μB per atom, changes by −3.55% when squeezed and by +3.88% when stretched, so d ln m/d ln V is 1.86. The net moment changes by −0.021 and +0.036 μB per formula unit."]}, "run_times": {"this_property": ["r²SCAN relaxation in a fixed cell, 3 runs (4 atoms, 16×16×16 k-mesh, spin-polarised, 1 step): 11 to 14 s each on 16 vCPUs (Intel Xeon), summing to 38 s."]}}